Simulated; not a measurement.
{"formula": "C11H17ClO3Pd", "space_group": "P-1", "property": "Bader charges", "method": {"name": "r²SCAN+rVV10, with Bader's analysis of the density", "program": "our DFT code", "known_error": "In our tests on over 100 crystals, our DFT code's and VASP's mean charges of an element differed by 0.01 e in the median, and by about 0.3 e at most, in perchlorates, where our DFT code's match a calculation with all the electrons."}, "notes": ["Sites are numbered by element in the order of the structure's list, and are given only where an element's atoms differ by 0.05 e or more.", "A Bader charge is not an oxidation state: in a salt it's usually smaller, and in an alloy it also counts how the atoms share the space.", "Our own script averages the atoms' charges, and gives any maximum of the density on a bond between two like atoms of a non-metal or metalloid to those atoms.", "The remaining notes are on the crystal's structure and ground state.", "In a crystal of molecules, the gap in r²SCAN+rVV10 was typically 35 to 45% narrower than by G₀W₀ in our tests."], "structure": {"cell": {"a": 6.59, "b": 9.54, "c": 10.482, "alpha": 102.56, "beta": 90.27, "gamma": 104.55}, "sites": [["Pd", "2i", 0.1026, 0.0376, 0.358], ["H", "2i", 0.0262, 0.0325, 0.8962], ["H", "2i", 0.0839, 0.4205, 0.7164], ["H", "2i", 0.2138, 0.4976, 0.5126], ["H", "2i", 0.2795, 0.263, 0.2584], ["H", "2i", 0.2618, 0.5263, 0.048], ["H", "2i", 0.2598, 0.5811, 0.8137], ["H", "2i", 0.2808, 0.5466, 0.2188], ["H", "2i", 0.2895, 0.25, 0.9537], ["H", "2i", 0.3018, 0.2323, 0.7132], ["H", "2i", 0.3871, 0.6615, 0.607], ["H", "2i", 0.3807, 0.0879, 0.9418], ["H", "2i", 0.4337, 0.0416, 0.2186], ["H", "2i", 0.375, 0.0648, 0.6964], ["H", "2i", 0.4252, 0.4844, 0.6102], ["H", "2i", 0.4712, 0.7909, 0.3701], ["H", "2i", 0.504, 0.5345, 0.1276], ["H", "2i", 0.4843, 0.7449, 0.95], ["C", "2i", 0.056, 0.7558, 0.7763], ["C", "2i", 0.1165, 0.0361, 0.1599], ["C", "2i", 0.1286, 0.1831, 0.2287], ["C", "2i", 0.1705, 0.5347, 0.7197], ["C", "2i", 0.2429, 0.8073, 0.149], ["C", "2i", 0.2751, 0.9717, 0.1922], ["C", "2i", 0.3071, 0.5459, 0.6054], ["C", "2i", 0.3656, 0.5783, 0.1361], ["C", "2i", 0.4343, 0.7467, 0.1562], ["C", "2i", 0.4297, 0.2086, 0.9548], ["C", "2i", 0.4368, 0.185, 0.7127], ["O", "2i", 0.0083, 0.6124, 0.7155], ["O", "2i", 0.0698, 0.728, 0.1063], ["O", "2i", 0.2274, 0.8268, 0.8278], ["Cl", "2i", 0.0948, 0.8497, 0.478]], "relaxed_in": "r²SCAN+rVV10", "starting_structure": "a measured one from the Crystallography Open Database"}, "values": {"mean_charges_e": {"Pd": 0.54, "H": 0.04, "C": 0.25, "O": -1.19, "Cl": -0.51}, "charges_of_unlike_sites_e": {"H1": 0.13, "H2": 0.07, "H3": 0.04, "H4": 0.1, "H5": 0.03, "H6": 0.05, "H7": 0.02, "H8": 0.04, "H9": 0.02, "H10": 0.01, "H11": 0.03, "H12": 0.12, "H13": 0.02, "H14": 0.03, "H15": 0.01, "H16": 0.0, "H17": 0.02, "C1": 1.67, "C2": -0.06, "C3": -0.09, "C4": 0.43, "C5": 1.03, "C6": -0.12, "C7": -0.02, "C8": -0.02, "C9": 0.06, "C10": -0.05, "C11": -0.04, "O1": -1.15, "O2": -1.19, "O3": -1.24}, "mean_basin_volumes_Å3": {"Pd": 21.1, "H": 6.6, "C": 8.4, "O": 16.8, "Cl": 30.1}}, "ground_state": {"method": "r²SCAN+rVV10", "program": "our DFT code", "energy_above_hull_meV_per_atom": 153, "magnetic_order": "none"}, "run_times": {"this_property": ["Our DFT code, r²SCAN+rVV10 single point with Bader charges (66 atoms, 72 k-points): 25 s on 16 vCPUs (AMD EPYC)."]}}